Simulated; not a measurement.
{"formula": "Ag8GeS6", "space_group": "Pna2_1", "property": "point defect", "of": {"defect": "interstitial H"}, "method": {"name": "r²SCAN supercell at one k-point, searched from several starting structures in PBEsol, corrected for its size, and set against HSE06's band edges", "program": "VASP 6.6.1, with our DFT code for the band edges and the permittivity, and pydefect 0.10.1 for the correction", "known_error": "Hydrogen's levels were 0.07 eV from measured ones on average in eight semiconductors; formation energies were 0.5 eV off for Schottky and Frenkel pairs, nearly all in halides, and a like calculation of neutral oxygen vacancies was 0.8 eV off."}, "notes": ["H₂ is taken as no richer than at 1000 K and 1 bar, and all else is at 0 K. Steam and hydrogen's other gaseous compounds are counted only as solids at 0 K, so in a crystal that hydrogen reduces easily the true formation energy is higher.", "Only its likeliest places were calculated, so a lower one may have been missed. Only the nearest neighbours are listed, so longer bonds may be left out.", "The remaining notes are on the crystal's structure and ground state.", "r²SCAN puts Cu's and Ag's filled d levels too high, so such a compound's gap is typically 0.6 to 1.1 eV too narrow, and can close."], "caution": "Some of these results are doubtful; see the notes after them.", "structure": {"cell": {"a": 15.187, "b": 7.489, "c": 10.618}, "sites": [["Ag", "4a", 0.0137, 0.0175, 0], ["Ag", "4a", 0.059, 0.2337, 0.2236], ["Ag", "4a", 0.0683, 0.5725, 0.9048], ["Ag", "4a", 0.0911, 0.6064, 0.5825], ["Ag", "4a", 0.1324, 0.2698, 0.7582], ["Ag", "4a", 0.2234, 0.0057, 0.9714], ["Ag", "4a", 0.2305, 0.8765, 0.5755], ["Ag", "4a", 0.2407, 0.6353, 0.7945], ["Ge", "4a", 0.1234, 0.7317, 0.2372], ["S", "4a", 0.004, 0.7274, 0.1164], ["S", "4a", 0.1139, 0.8259, 0.7549], ["S", "4a", 0.1204, 0.2709, -0.0056], ["S", "4a", 0.1217, 0.4942, 0.3631], ["S", "4a", 0.1276, 0.9727, 0.3612], ["S", "4a", 0.2402, 0.7286, 0.1125]], "relaxed_in": "r²SCAN", "starting_structure": "a measured one from the Crystallography Open Database"}, "values": {"host_band_gap_eV": 1.53, "stable_charges": [1, 0], "transition_levels": [{"charges": "+1/0", "above_valence_band_eV": 1.52, "below_conduction_band_eV": 0.01, "kind": "shallow donor"}], "formation_energy_with_fermi_level_at_valence_band_top_eV": {"+1": 0.22, "0": 1.74, "-1": 3.42}, "formation_energy_with_fermi_level_in_mid_gap_eV": 0.98, "growth_for_these_energies": {"favours_the_defect": "most", "chemical_potentials_from_elements_at_0_K_eV": {"H": -0.71}, "in_equilibrium_with": ["H₂ gas at 1000 K and 1 bar"]}}, "ground_state": {"method": "r²SCAN", "program": "our DFT code", "energy_above_hull_meV_per_atom": 0, "magnetic_order": "none"}, "notes_on_the_results": {"notes": ["Charges from +1 to −1 were calculated, in a supercell of 120 atoms whose images lie 13.0 Å apart. There, at one mean-value k-point, away from Γ, VASP relaxed twelve defect structures with PBEsol, and then, with r²SCAN, the best at each charge that the defect held. A relaxation stops, often at its first step in the second functional, once it is predicted to gain under 4 meV more in the first or 8 meV in the second, and that gain is counted. One that runs out of steps may have up to 50 meV left. The size correction (after Kumagai and Oba) uses a static permittivity taken as 13.6 to 17.6 by axis. In our DFT code's perturbation theory with r²SCAN a polar vibration is too near zero in frequency to fix the permittivity, and that vibration is taken as real and very soft.", "Aligned by the mean electrostatic potential, HSE06's valence-band top lies 0.49 eV below r²SCAN's, and its conduction-band bottom 0.10 eV above r²SCAN's, whose gap is 0.94 eV with the supercell's settings. Unless it is said below, a deep level stays put while those edges move, so its depth changes by that edge's shift.", "The level (+1/0) is shallow: no deeper state of its electron was found by a search that began in PBEsol, and a hydrogen-like model with a calculated band mass of 0.22 free-electron masses binds it by roughly 0.012 eV. No negative state was found to be stable in the gap (though the crossing (+1/−1) lies only 0.07 eV inside the conduction band).", "At a charge of +1, it has 1 S at 1.36 Å, and 4 Ag atoms have moved 0.7 to 0.9 Å off their sites.", "At a charge of −1 it or the atoms near it can rearrange, but the best such structure that was found misses being stable by 0.15 eV where it comes nearest: it has 2 Ag at 1.67 to 1.83 Å, and 2 Ag atoms have moved 0.9 to 1.0 Å off their sites."]}, "run_times": {"this_property": ["Our DFT code, r²SCAN single point (60 atoms, 12 k-points): 22 s on 16 vCPUs (AMD EPYC).", "Our DFT code, HSE06 single point (60 atoms, 4 k-points): 5.1 min on 32 vCPUs (AMD EPYC).", "Our DFT code, r²SCAN single point with band energies (60 atoms, 16 k-points, bands at 4 k-points): 32 s on 16 vCPUs (AMD EPYC).", "Our DFT code, r²SCAN DFPT Γ-point phonons, permittivity and Born charges with their ground state (60 atoms, 24 k-points, 90-point k-mesh for the density and further k-points of its own for the field's response): 20 min on 32 vCPUs (AMD EPYC).", "pydefect, finite-size charge corrections, 12 runs: 2 to 3 s each on 4 vCPUs (AMD EPYC), summing to 25 s.", "Its runs, timed or not, include those on the perfect crystal, and any on an element, but not those behind its hull of competing phases."]}}